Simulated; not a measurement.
{"formula": "Eu5V3O7S6", "space_group": "Pmmn", "property": "optical response and colour of a metal", "method": {"name": "r²SCAN", "program": "dft", "known_error": "In our tests on 21 metals, its reflectance near 633 nm missed the measured one by 4 percentage points in the median, but by 19 to 28 in copper, TiN and AuAl₂, and in an earlier test by 38 in VN."}, "notes": ["The spectrum is that of independent particles, without local fields or spin–orbit coupling. The free electrons' damping isn't calculated, but taken as 0.1 eV. The transitions between bands are smeared by 0.1 eV, and their lifetimes, which would smooth peaks and dips, are left out.", "A reflectance is a flat surface's at normal incidence, and the colour is that of its mirror reflection in daylight. They and ε are means over polarisations. The film is free-standing and has that mean ε, and the sunlight is AM1.5G. The sphere is far smaller than the wavelength, and a value for a range is a mean over photon energy.", "These are the figures of the magnetic order that is given, and can change much with that order. The plasma energy and colour can be far off if the moments are false. r²SCAN misplaces the f levels of Eu, so the transitions from or to them are unreliable.", "The lowest plasmon is taken as the first energy at which ε₁ rises through zero with an ε₂ under 2, or under 5 if that zero is sharp. The strongest peak of energy loss can lie far higher. Over 8 eV ε₁ often grazes zero, so the plasmon can be many eV wide, and another zero could have counted. Its energy hasn't been tested against measurement.", "The remaining notes are on the crystal's structure and ground state.", "r²SCAN can make the volume of a compound of divalent Eu 5% too small. It also binds trivalent Eu too weakly, by about 0.6 eV for each Eu atom beyond its usual error, in our test against measurement.", "r²SCAN can give a metal moments that are too large, or that the real one lacks, and can choose the wrong order."], "caution": "The crystal's structure or ground state is in some doubt; see the notes after the results.", "structure": {"origin_choice": 2, "cell": {"a": 3.704, "b": 17.667, "c": 10.102}, "sites": [["Eu", "2a", 0.25, 0.25, 0.229], ["Eu", "4e", 0.25, 0.0866, 0.5897], ["Eu", "4e", 0.25, 0.6374, 0.0283], ["V", "2b", 0.25, 0.75, 0.3148], ["V", "4e", 0.25, 0.0566, 0.2481], ["O", "2b", 0.25, 0.75, 0.9014], ["O", "4e", 0.25, 0.1267, 0.1161], ["O", "4e", 0.25, 0.5, 0.3948], ["O", "4e", 0.25, 0.6494, 0.2906], ["S", "2a", 0.25, 0.25, 0.5355], ["S", "2a", 0.25, 0.25, 0.8586], ["S", "4e", 0.25, 0.0144, 0.8525], ["S", "4e", 0.25, 0.6316, 0.6441]], "relaxed_in": "r²SCAN", "starting_structure": "a measured one from the Crystallography Open Database"}, "values": {"unscreened_plasma_energy_of_free_electrons_eV": 0.5, "least_unscreened_plasma_energy_over_polarisations_eV": 0.28, "polarisation_of_plasmon_and_onset": "along a", "lowest_plasmon_eV": 16.59, "interband_onset_eV": null, "reflectance_percent": {"450 nm": 30, "550 nm": 26, "633 nm": 25, "650 nm": 26}, "permittivity_at_633_nm": {"ε1": 7.4, "ε2": 3.5}, "interband_ε2": {"0.5 eV": 8.7, "0.75 eV": 4.2, "1 eV": 1.8, "1.25 eV": 1.8, "1.5 eV": 2.1, "2 eV": 3.2, "3 eV": 6.5, "5 eV": 4.6}, "colour_CIELAB": {"L*": 58, "a*": -1, "b*": -6, "C*": 6}, "sunlight_absorbed_by_an_opaque_piece_percent": 74, "daylight_through_a_10_nm_film_percent": 65, "width_of_hyperbolic_range_eV": 0.0, "absorption_of_a_small_sphere_in_water_um2_per_um3": {"400 to 700 nm": 6.5, "700 to 1350 nm": 2.4}, "mean_interband_ε2_from_800_to_2500_nm": 3.3}, "ground_state": {"method": "r²SCAN", "program": "dft", "energy_above_hull_meV_per_atom": 20, "magnetic_order": "ferromagnetic", "kind_of_order_is_decided_in_this_method": false}, "notes_on_the_results": {"notes": ["The free electrons' plasma energy is 0.50 eV (0.7 along a, 0.3 along b and 0.3 along c). The plasmon is given for light polarised along a, where the crystal conducts best. That polarisation's ε₁ first rises through zero at 0.72 eV, but with an ε₂ of 5.8 that is too damped to count as a plasmon. The lowest zero that is sharp, or has little loss, is the plasmon at 16.59 eV.", "Up to 8 eV, the mean ε₂ of the transitions between bands has local peaks of 4.0 at 1.8 eV and 8.2 at 3.5 eV. For light polarised along a, the ε₂ of the transitions between bands is already over 1 at 0.3 eV, the lowest energy that is looked at, so no onset is given. A clear window, in which it stays under 1 just above the plasmon, is looked for only where the plasmon lies under 5 eV.", "At 633 nm, depending on the polarisation, it reflects 26% along a, 25% along b and 22% along c, a contrast of 4 points.", "Between 0.5 and 5 eV, a small sphere of it in water absorbs with its most prominent peak at 0.72 eV, where its cross-section for each volume is 6.2 μm² per μm³ and ε is 0.01 + 5.8i for the polarisation that absorbs most. By 5 eV that cross-section has risen further, to 30. The sphere's plasmon needs ε₁ near −3.5 and a small ε₂.", "From 0.3 eV, the lowest energy that is looked at, to 0.71 eV, ε₁ is negative for one polarisation and positive for another, and that is the widest of several such stretches. But to count as hyperbolic it has to be larger in size than ε₂ in both, and no such range is 0.05 eV wide. Within that stretch it comes nearest at 0.40 eV, where ε is −4.9 + 16i along a, 2.1 + 6.6i along b and 3.1 + 10i along c.", "The remaining notes are on the crystal's structure and ground state.", "Its Eu has a moment of about 6 μB, which marks it as trivalent, or nearly so. The real trivalent ion has no moment in its ground state, since its orbital moment, which is left out here, cancels its spin. r²SCAN also puts its one empty majority-spin 4f level at or just above the Fermi level, which closes any real gap or makes it far too narrow.", "The magnetic order is undecided, since the lowest states are too close to rank with confidence.", "r²SCAN puts europium's filled 4f states too high, which often closes a gap, and then makes its magnetic order unreliable. In that functional the crystal's electrons nearly fill whole bands, so the real one may well be a semiconductor."]}, "run_times": {"this_property": ["r²SCAN single point with independent-particle optics (42 atoms, 144 k-points, 72-point k-mesh for the optics, 586 bands, k·p interpolation between the k-points, spin-polarised): 9.8 min on 16 vCPUs (AMD EPYC)."]}}